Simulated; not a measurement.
{"formula": "AgMgF6", "space_group": "P-1", "property": "orbital make-up of the electronic states", "method": {"name": "r²SCAN, with Löwdin's projections of the states", "program": "our DFT code", "known_error": "In our tests on 61 crystals, our DFT code and VASP agreed within 0.05 eV on a centre and 1 point on a share nine times in ten, but another choice of orbitals often changes a share by 10 to 60% of itself, and typically moves a centre by 0.1 eV, or by 0.3 for an early metal's d and 0.7 for a metal's p."}, "notes": ["Our DFT code projects the states on free atoms' orbitals, made orthogonal by Löwdin's method, and our own script averages over energy, so counts and shares are approximate.", "A shell's centre is the mean energy of the middle 80% of its filled states, over all its element's atoms, and its marks are the means around their 10% and 90% points. Its count includes its share of the bonds, so a formally empty shell has one too.", "What a shell has below the lowest energy that is counted, as in the 2s bands of N, O and F, is left out, so its count can be short.", "Energies are from the valence-band top, and states are counted down to −12 eV. A shell may have gaps between its marks, so its centre is a mean and needn't be a level. Weight in a distant band can pull a mark far out, and the centre too.", "The shares of the highest filled and the lowest empty state are means over any states that are degenerate with them. Those within 0.3 eV can differ, since a flatter band nearby can outweigh that state.", "The rest of the states lies in shells that aren't named, such as most elements' outer s, or in no orbital, as between the atoms. Most metals' empty p shells aren't projected on, so their neighbours' counts and shares take in part of that weight.", "The remaining notes are on the crystal's structure and ground state.", "r²SCAN can choose the wrong magnetic order, or give one to a crystal that really has none."], "caution": "The crystal's structure or ground state is in some doubt; see the notes after the results.", "values": {"filled_shells": {"Ag 4d": {"electrons_per_atom": 8.6, "centre_eV": -4.79, "lower_mark_eV": -6.7, "upper_mark_eV": -1.3}, "F 2p": {"electrons_per_atom": 5.6, "centre_eV": -2.48, "lower_mark_eV": -5.1, "upper_mark_eV": -1.1}}, "shares_within_0.3_eV_of_the_valence_band_top_percent": {"F 2p": 65, "Ag 4d": 33, "the rest": 2}, "shares_within_0.3_eV_of_the_conduction_band_bottom_percent": {"F 2p": 59, "Ag 4d": 39, "the rest": 3}, "shares_of_the_highest_filled_state_percent": {"F 2p": 65, "Ag 4d": 33, "the rest": 2}, "shares_of_the_lowest_empty_state_percent": {"F 2p": 58, "Ag 4d": 39, "the rest": 3}}, "structure": {"cell": {"a": 4.933, "b": 4.966, "c": 5.364, "alpha": 64.53, "beta": 62.91, "gamma": 61.71}, "sites": [["Ag", "1a", 0, 0, 0], ["Mg", "1h", 0.5, 0.5, 0.5], ["F", "2i", 0.0934, 0.7613, 0.7493], ["F", "2i", 0.2545, 0.5936, 0.2582], ["F", "2i", 0.3886, 0.1028, 0.7552]], "relaxed_in": "r²SCAN", "starting_structure": "a calculated one from the Alexandria database"}, "ground_state": {"method": "r²SCAN", "program": "our DFT code", "energy_above_hull_meV_per_atom": 32, "magnetic_order": "antiferromagnetic", "kind_of_order_is_decided_in_this_method": false}, "notes_on_the_results": {"notes": ["The remaining notes are on the crystal's structure and ground state.", "The magnetic order is undecided, since the lowest states are too close to rank with confidence.", "The gap depends on the order: in r²SCAN and on the same k-points, another state, with a net moment of 1.0 μB per formula unit, has a gap that is 0.05 eV narrower.", "Without a U, the gap in r²SCAN of a compound with moments on an open d shell can be several times too narrow."]}, "run_times": {"this_property": ["Our DFT code, r²SCAN single point with density of states (16 atoms, 196 k-points, 1,092-point k-mesh for the density of states, spin-polarised): 91 s on 16 vCPUs (AMD EPYC)."]}}